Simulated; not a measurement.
{"series": "A free film of rock salt (Fm-3m) AlN with (110) faces, at its crystal's own lattice, bare", "what_changes": "the thickness", "about": "These values are gathered from the members' own records, and the series may have further members that aren't given here. A pair of members is compared in the methods that have both. The methods disagree on it if two put it in opposite orders, each by more than any stated margin, and it's otherwise too close to tell if one is within that margin. Signs are counted likewise. A percentage is null where the mean size is within the margin. Agreement between methods doesn't show that they're right.", "quantities": [{"quantity": "the mean surface energy of its two faces, in J/m²", "methods_and_checks": ["Single points, in VASP unless another code is named, on r²SCAN+rVV10 structures that the learned potential PET-MAD searched, at 0 K with static nuclei. One-shot HSE06 is HSE06's energy and levels on r²SCAN+rVV10's orbitals, without self-consistency. r²SCAN+rVV10's bare surface energies, as means over Wulff shapes, against 17 measured on oxides, nearly all by calorimetry on powders: 28% off on average (our mark is 25%), and 7 are too large in size; the changes between them are 79% off (mark 50%), and 37 of 49 go the right way. This missed our marks. The measurements disagree too: monoclinic ZrO2 has 3.45 J/m² by its heat of solution (Radha et al., 2009), and 1.93 by that of adsorbing water (Drazin and Castro, 2015). r²SCAN+rVV10's shifts of the outer atoms, against 18 from diffraction on TiO2, Al2O3, MgO and ZnO: 64% off on average (our mark is 40%), and 12 are too large in size; 16 of 18 have the right sign. This missed our marks. A search with twice the effort, from another seed, found a lower form, by over 0.02 J/m², in 0 of 40 bare films that keep their phase. The largest gain was 0.00 J/m², or 0% of their mean surface energy. The records give the forms so found, but a film with no such start may have missed as much."], "members": [{"member": "3 layers", "note": "A film that we count as having left this phase is 0.64 J/m² lower in r²SCAN+rVV10. The gap of the film is closed in r²SCAN+rVV10, so electrons may have moved between its faces or into empty states. Its k-mesh is then too coarse, so its energies and the vacuum's step are unsure, and no band edge is given. Any faces with which it leaves its phase are passed over, so its faces needn't be those that it has at other thicknesses.", "r²SCAN+rVV10": 4.121, "r²SCAN": 3.888, "PBEsol": 3.731, "LDA": 3.911, "one-shot HSE06": 3.893, "HSE06": 3.878}, {"member": "6 layers", "r²SCAN+rVV10": 3.785, "r²SCAN": 3.522, "PBEsol": 3.405, "LDA": 3.569, "one-shot HSE06": 3.499, "HSE06": 3.492}, {"member": "7 layers", "r²SCAN+rVV10": 3.829, "r²SCAN": 3.565, "PBEsol": 3.441, "LDA": 3.607, "one-shot HSE06": 3.545, "HSE06": 3.538}, {"member": "9 layers", "r²SCAN+rVV10": 3.82, "r²SCAN": 3.553, "PBEsol": 3.43, "LDA": 3.595, "one-shot HSE06": 3.533, "HSE06": 3.525}, {"member": "10 layers", "r²SCAN+rVV10": 3.817, "r²SCAN": 3.549, "PBEsol": 3.426, "LDA": 3.592, "one-shot HSE06": 3.528, "HSE06": 3.52}, {"member": "12 layers", "r²SCAN+rVV10": 3.818, "r²SCAN": 3.549, "PBEsol": 3.426, "LDA": 3.592, "one-shot HSE06": 3.528}, {"member": "16 layers", "r²SCAN+rVV10": 3.817, "r²SCAN": 3.547, "PBEsol": 3.424, "LDA": 3.591, "one-shot HSE06": 3.527}], "agreement": {"margin": 0.02, "all methods": {"on_each_member's_sign": {"agree": 7, "disagree": 0}, "on_each_pair's_order": {"agree": 10, "disagree": 0, "too_close_to_tell": 11}}, "r²SCAN against r²SCAN+rVV10": {"on_each_member's_sign": {"agree": 7, "disagree": 0}, "on_each_pair's_order": {"agree": 11, "disagree": 0, "too_close_to_tell": 10}, "mean_difference": -0.262, "mean_absolute_difference_as_percent_of_the_mean_size": 6.8, "mean_absolute_difference_in_changes_between_members_as_percent_of_their_mean_size": 12.3}, "PBEsol against r²SCAN+rVV10": {"on_each_member's_sign": {"agree": 7, "disagree": 0}, "on_each_pair's_order": {"agree": 10, "disagree": 0, "too_close_to_tell": 11}, "mean_difference": -0.389, "mean_absolute_difference_as_percent_of_the_mean_size": 10.1, "mean_absolute_difference_in_changes_between_members_as_percent_of_their_mean_size": 4.6}, "LDA against r²SCAN+rVV10": {"on_each_member's_sign": {"agree": 7, "disagree": 0}, "on_each_pair's_order": {"agree": 11, "disagree": 0, "too_close_to_tell": 10}, "mean_difference": -0.221, "mean_absolute_difference_as_percent_of_the_mean_size": 5.7, "mean_absolute_difference_in_changes_between_members_as_percent_of_their_mean_size": 6.9}, "one-shot HSE06 against r²SCAN+rVV10": {"on_each_member's_sign": {"agree": 7, "disagree": 0}, "on_each_pair's_order": {"agree": 11, "disagree": 0, "too_close_to_tell": 10}, "mean_difference": -0.279, "mean_absolute_difference_as_percent_of_the_mean_size": 7.2, "mean_absolute_difference_in_changes_between_members_as_percent_of_their_mean_size": 19.4}, "HSE06 against r²SCAN+rVV10": {"on_each_member's_sign": {"agree": 5, "disagree": 0}, "on_each_pair's_order": {"agree": 7, "disagree": 0, "too_close_to_tell": 3}, "mean_difference": -0.284, "mean_absolute_difference_as_percent_of_the_mean_size": 7.3, "mean_absolute_difference_in_changes_between_members_as_percent_of_their_mean_size": 16.4}}}, {"quantity": "the film's energy over the compound's usual crystal, in meV per cation", "methods_and_checks": ["Single points, in VASP unless another code is named, on r²SCAN+rVV10 structures that the learned potential PET-MAD searched, at 0 K with static nuclei. One-shot HSE06 is HSE06's energy and levels on r²SCAN+rVV10's orbitals, without self-consistency. r²SCAN+rVV10's bare surface energies, as means over Wulff shapes, against 17 measured on oxides, nearly all by calorimetry on powders: 28% off on average (our mark is 25%), and 7 are too large in size; the changes between them are 79% off (mark 50%), and 37 of 49 go the right way. This missed our marks. The measurements disagree too: monoclinic ZrO2 has 3.45 J/m² by its heat of solution (Radha et al., 2009), and 1.93 by that of adsorbing water (Drazin and Castro, 2015). r²SCAN+rVV10's shifts of the outer atoms, against 18 from diffraction on TiO2, Al2O3, MgO and ZnO: 64% off on average (our mark is 40%), and 12 are too large in size; 16 of 18 have the right sign. This missed our marks. A search with twice the effort, from another seed, found a lower form, by over 0.02 J/m², in 0 of 40 bare films that keep their phase. The largest gain was 0.00 J/m², or 0% of their mean surface energy. The records give the forms so found, but a film with no such start may have missed as much."], "members": [{"member": "3 layers", "note": "A film that we count as having left this phase is 0.64 J/m² lower in r²SCAN+rVV10. The gap of the film is closed in r²SCAN+rVV10, so electrons may have moved between its faces or into empty states. Its k-mesh is then too coarse, so its energies and the vacuum's step are unsure, and no band edge is given. Any faces with which it leaves its phase are passed over, so its faces needn't be those that it has at other thicknesses.", "r²SCAN+rVV10": 2258.4, "r²SCAN": 2188.8, "PBEsol": 1990.0, "LDA": 2057.1, "one-shot HSE06": 2174.6, "HSE06": 2166.3}, {"member": "6 layers", "r²SCAN+rVV10": 1193.5, "r²SCAN": 1172.6, "PBEsol": 1020.6, "LDA": 1040.8, "one-shot HSE06": 1150.3, "HSE06": 1147.5}, {"member": "7 layers", "r²SCAN+rVV10": 1073.3, "r²SCAN": 1061.1, "PBEsol": 911.8, "LDA": 926.7, "one-shot HSE06": 1040.4, "HSE06": 1037.8}, {"member": "9 layers", "r²SCAN+rVV10": 897.6, "r²SCAN": 896.9, "PBEsol": 753.4, "LDA": 760.7, "one-shot HSE06": 877.0, "HSE06": 874.7}, {"member": "10 layers", "r²SCAN+rVV10": 836.2, "r²SCAN": 839.7, "PBEsol": 698.2, "LDA": 702.9, "one-shot HSE06": 820.1, "HSE06": 817.9}, {"member": "12 layers", "r²SCAN+rVV10": 745.2, "r²SCAN": 755.0, "PBEsol": 616.4, "LDA": 617.1, "one-shot HSE06": 735.8}, {"member": "16 layers", "r²SCAN+rVV10": 631.1, "r²SCAN": 648.9, "PBEsol": 513.9, "LDA": 509.8, "one-shot HSE06": 630.4}], "agreement": {"margin": 3.0, "all methods": {"on_each_member's_sign": {"agree": 7, "disagree": 0}, "on_each_pair's_order": {"agree": 21, "disagree": 0}}, "r²SCAN against r²SCAN+rVV10": {"on_each_member's_sign": {"agree": 7, "disagree": 0}, "on_each_pair's_order": {"agree": 21, "disagree": 0}, "mean_difference": -10.3, "mean_absolute_difference_as_percent_of_the_mean_size": 1.8, "mean_absolute_difference_in_changes_between_members_as_percent_of_their_mean_size": 5.6}, "PBEsol against r²SCAN+rVV10": {"on_each_member's_sign": {"agree": 7, "disagree": 0}, "on_each_pair's_order": {"agree": 21, "disagree": 0}, "mean_difference": -162.0, "mean_absolute_difference_as_percent_of_the_mean_size": 14.8, "mean_absolute_difference_in_changes_between_members_as_percent_of_their_mean_size": 9.4}, "LDA against r²SCAN+rVV10": {"on_each_member's_sign": {"agree": 7, "disagree": 0}, "on_each_pair's_order": {"agree": 21, "disagree": 0}, "mean_difference": -146.0, "mean_absolute_difference_as_percent_of_the_mean_size": 13.4, "mean_absolute_difference_in_changes_between_members_as_percent_of_their_mean_size": 5.0}, "one-shot HSE06 against r²SCAN+rVV10": {"on_each_member's_sign": {"agree": 7, "disagree": 0}, "on_each_pair's_order": {"agree": 21, "disagree": 0}, "mean_difference": -29.5, "mean_absolute_difference_as_percent_of_the_mean_size": 2.7, "mean_absolute_difference_in_changes_between_members_as_percent_of_their_mean_size": 5.5}, "HSE06 against r²SCAN+rVV10": {"on_each_member's_sign": {"agree": 5, "disagree": 0}, "on_each_pair's_order": {"agree": 10, "disagree": 0}, "mean_difference": -43.0, "mean_absolute_difference_as_percent_of_the_mean_size": 3.4, "mean_absolute_difference_in_changes_between_members_as_percent_of_their_mean_size": 5.4}}}, {"quantity": "the film's gap, in eV", "methods_and_checks": ["Single points, in VASP unless another code is named, on r²SCAN+rVV10 structures that the learned potential PET-MAD searched, at 0 K with static nuclei. One-shot HSE06 is HSE06's energy and levels on r²SCAN+rVV10's orbitals, without self-consistency. The crystals' ionisation energies in HSE06, one-shot or self-consistent, against 9 from photoemission on oxides and GaN: 7% off on average (our mark is 10%), and 3 are too large in size; the changes between them are 71% off (mark 50%), and 24 of 27 go the right way. This missed our marks. A search with twice the effort, from another seed, found a lower form, by over 0.02 J/m², in 0 of 40 bare films that keep their phase. The largest gain was 0.00 J/m², or 0% of their mean surface energy. The records give the forms so found, but a film with no such start may have missed as much. One-shot gaps are wider than self-consistent ones by 10% in TiO2, 32% in CeO2, and within 5% of them in our other compounds that had both."], "members": [{"member": "3 layers", "note": "A film that we count as having left this phase is 0.64 J/m² lower in r²SCAN+rVV10. The gap of the film is closed in r²SCAN+rVV10, so electrons may have moved between its faces or into empty states. Its k-mesh is then too coarse, so its energies and the vacuum's step are unsure, and no band edge is given. Any faces with which it leaves its phase are passed over, so its faces needn't be those that it has at other thicknesses."}, {"member": "6 layers", "r²SCAN+rVV10": 1.47, "one-shot HSE06": 2.26, "HSE06": 2.24}, {"member": "7 layers", "r²SCAN+rVV10": 1.5, "one-shot HSE06": 2.29, "HSE06": 2.27}, {"member": "9 layers", "r²SCAN+rVV10": 1.58, "one-shot HSE06": 2.39, "HSE06": 2.37}, {"member": "10 layers", "r²SCAN+rVV10": 1.6, "one-shot HSE06": 2.42, "HSE06": 2.4}, {"member": "12 layers", "r²SCAN+rVV10": 1.61, "one-shot HSE06": 2.44}, {"member": "16 layers", "r²SCAN+rVV10": 1.61, "one-shot HSE06": 2.44}], "agreement": {"margin": 0.05, "all methods": {"on_each_member's_sign": {"agree": 6, "disagree": 0}, "on_each_pair's_order": {"agree": 8, "disagree": 0, "too_close_to_tell": 7}}, "one-shot HSE06 against r²SCAN+rVV10": {"on_each_member's_sign": {"agree": 6, "disagree": 0}, "on_each_pair's_order": {"agree": 8, "disagree": 0, "too_close_to_tell": 7}, "mean_difference": 0.812, "mean_absolute_difference_as_percent_of_the_mean_size": 52.0, "mean_absolute_difference_in_changes_between_members_as_percent_of_their_mean_size": 31.4}, "HSE06 against r²SCAN+rVV10": {"on_each_member's_sign": {"agree": 4, "disagree": 0}, "on_each_pair's_order": {"agree": 4, "disagree": 0, "too_close_to_tell": 2}, "mean_difference": 0.782, "mean_absolute_difference_as_percent_of_the_mean_size": 50.9, "mean_absolute_difference_in_changes_between_members_as_percent_of_their_mean_size": 23.4}}}, {"quantity": "the crystal's ionisation energy through the film's faces, as their mean, in eV", "methods_and_checks": ["Single points, in VASP unless another code is named, on r²SCAN+rVV10 structures that the learned potential PET-MAD searched, at 0 K with static nuclei. One-shot HSE06 is HSE06's energy and levels on r²SCAN+rVV10's orbitals, without self-consistency. The crystals' ionisation energies in HSE06, one-shot or self-consistent, against 9 from photoemission on oxides and GaN: 7% off on average (our mark is 10%), and 3 are too large in size; the changes between them are 71% off (mark 50%), and 24 of 27 go the right way. This missed our marks. A search with twice the effort, from another seed, found a lower form, by over 0.02 J/m², in 0 of 40 bare films that keep their phase. The largest gain was 0.00 J/m², or 0% of their mean surface energy. The records give the forms so found, but a film with no such start may have missed as much. One-shot gaps are wider than self-consistent ones by 10% in TiO2, 32% in CeO2, and within 5% of them in our other compounds that had both."], "members": [{"member": "3 layers", "note": "A film that we count as having left this phase is 0.64 J/m² lower in r²SCAN+rVV10. The gap of the film is closed in r²SCAN+rVV10, so electrons may have moved between its faces or into empty states. Its k-mesh is then too coarse, so its energies and the vacuum's step are unsure, and no band edge is given. Any faces with which it leaves its phase are passed over, so its faces needn't be those that it has at other thicknesses."}, {"member": "6 layers", "r²SCAN+rVV10": 5.6, "one-shot HSE06": 6.16, "HSE06": 5.93}, {"member": "7 layers", "r²SCAN+rVV10": 5.63, "one-shot HSE06": 6.19, "HSE06": 5.95}, {"member": "9 layers", "r²SCAN+rVV10": 5.49, "one-shot HSE06": 6.05, "HSE06": 5.8}, {"member": "10 layers", "r²SCAN+rVV10": 5.51, "one-shot HSE06": 6.07, "HSE06": 5.82}, {"member": "12 layers", "r²SCAN+rVV10": 5.57, "one-shot HSE06": 6.12}, {"member": "16 layers", "r²SCAN+rVV10": 5.56, "one-shot HSE06": 6.11}], "agreement": {"margin": 0.05, "all methods": {"on_each_member's_sign": {"agree": 6, "disagree": 0}, "on_each_pair's_order": {"agree": 8, "disagree": 0, "too_close_to_tell": 7}}, "one-shot HSE06 against r²SCAN+rVV10": {"on_each_member's_sign": {"agree": 6, "disagree": 0}, "on_each_pair's_order": {"agree": 8, "disagree": 0, "too_close_to_tell": 7}, "mean_difference": 0.557, "mean_absolute_difference_as_percent_of_the_mean_size": 10.0, "mean_absolute_difference_in_changes_between_members_as_percent_of_their_mean_size": 8.2}, "HSE06 against r²SCAN+rVV10": {"on_each_member's_sign": {"agree": 4, "disagree": 0}, "on_each_pair's_order": {"agree": 4, "disagree": 0, "too_close_to_tell": 2}, "mean_difference": 0.318, "mean_absolute_difference_as_percent_of_the_mean_size": 5.7, "mean_absolute_difference_in_changes_between_members_as_percent_of_their_mean_size": 13.7}}}, {"quantity": "the mean surface stress, in N/m", "methods_and_checks": ["Single points, in VASP unless another code is named, on r²SCAN+rVV10 structures that the learned potential PET-MAD searched, at 0 K with static nuclei. One-shot HSE06 is HSE06's energy and levels on r²SCAN+rVV10's orbitals, without self-consistency. It hasn't been checked against measurements. A search with twice the effort, from another seed, found a lower form, by over 0.02 J/m², in 0 of 40 bare films that keep their phase. The largest gain was 0.00 J/m², or 0% of their mean surface energy. The records give the forms so found, but a film with no such start may have missed as much."], "members": [{"member": "3 layers", "note": "A film that we count as having left this phase is 0.64 J/m² lower in r²SCAN+rVV10. The gap of the film is closed in r²SCAN+rVV10, so electrons may have moved between its faces or into empty states. Its k-mesh is then too coarse, so its energies and the vacuum's step are unsure, and no band edge is given. Any faces with which it leaves its phase are passed over, so its faces needn't be those that it has at other thicknesses.", "r²SCAN+rVV10": 2.84}, {"member": "6 layers", "r²SCAN+rVV10": 0.95}, {"member": "7 layers", "r²SCAN+rVV10": 1.32}, {"member": "9 layers", "r²SCAN+rVV10": 1.22}, {"member": "10 layers", "r²SCAN+rVV10": 1.18}, {"member": "12 layers", "r²SCAN+rVV10": 1.18}, {"member": "16 layers", "r²SCAN+rVV10": 1.25}]}]}